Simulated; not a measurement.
{"formula": "InPuSn2Br8", "space_group": "P-1", "property": "relaxed structure and formation energy", "method": {"name": "r²SCAN+U (U = 1 eV on Pu)", "program": "dft", "known_error": "On 18 oxides and halides of Np and Pu in our tests, each left out of the fit of its elements' energies, it missed measured formation enthalpies by 0.04 eV per atom on average, but, partly against estimated enthalpies, it put some halides 0.05 to 0.27 too low."}, "notes": ["A learned potential took the relaxation's first steps, and DFT finished it. No distortion of lower symmetry was looked for, except any that an order of spins or orbitals brings, so the crystal may be unstable against one.", "The values with spin–orbit coupling rest on a further run, with no atom moved and the spins started along c. All the others leave it out.", "The hull is built from a list of measured and predicted phases of these elements, in the same method. Most of those were relaxed by a learned potential and then loosely by DFT, which in a few left the potential's cell as it was.", "The energies of the metals with a U, and of O₂, F₂ and Cl₂, each have a shift that is fitted to measured formation enthalpies.", "The density takes Pu's mass number as 244.", "A label such as Br1 counts that element's sites, in the structure's order.", "Our list of phases has no other structure of this formula, so none was compared.", "The moments on plutonium are the spins alone, without the orbital moment, which opposes the spin and is usually as large or larger. The real moments on plutonium, and their order, may be quite different, or they may vanish. With five 5f electrons plutonium's real moment is about 1 μB at most, and with six it is zero, so a larger spin here doesn't mean a larger real moment.", "Plutonium has no stable isotope, so this crystal is radioactive.", "The formation energy isn't corrected for spin–orbit coupling.", "In our tests on NpO₂ and PuO₂, the gap in r²SCAN+U was 0.9 to 1.4 eV too narrow (against the measured gaps in McCleskey et al., J. Appl. Phys. 113, 013515, 2013).", "r²SCAN+U can choose the wrong magnetic order, or give one to a crystal that really has none."], "caution": "Some of these results are doubtful; see the notes after them.", "structure": {"cell": {"a": 6.663, "b": 7.193, "c": 9.379, "alpha": 86.19, "beta": 88.01, "gamma": 89.04}, "sites": [["In", "1a", 0, 0, 0], ["Pu", "1b", 0, 0, 0.5], ["Sn", "2i", 0.497, 0.5086, 0.755], ["Br", "2i", 0.2338, 0.8307, 0.2768], ["Br", "2i", 0.2446, 0.3326, 0.4695], ["Br", "2i", 0.2608, 0.8642, 0.725], ["Br", "2i", 0.2646, 0.3656, 0.0471]], "relaxed_in": "r²SCAN+U (U = 1 eV on Pu)", "before_relaxation": {"source": "a calculated one from the Alexandria database", "space_group": "P2/m", "cell": {"a": 6.946, "b": 9.094, "c": 7.214, "beta": 91.04}, "sites": [["In", "1a", 0, 0, 0], ["Pu", "1b", 0, 0.5, 0], ["Sn", "2l", 0.5, 0.2465, 0.5], ["Br", "2m", 0.2769, 0, 0.6397], ["Br", "2n", 0.2474, 0.5, 0.6785], ["Br", "4o", 0.2433, 0.2749, 0.1597]]}}, "values": {"formation_energy_eV_per_atom": -1.169, "energy_above_hull_meV_per_atom": 41, "band_gap_eV": 1.31, "gap_is_direct": false, "least_direct_gap_eV": 1.36, "density_g_per_cm3": 4.58, "volume_Å3_per_atom": 37.35, "magnetic_order": "ferromagnetic", "kind_of_order_is_decided_in_this_method": false, "net_moment_μB_per_formula_unit": 5.0, "band_gap_with_spin_orbit_eV": 1.46, "dimensions_of_bonding": 3, "is_polar": false, "nearest_neighbours_Å": {"Sn–Br": 2.7, "Pu–Br": 2.89, "In–Br": 3.23}, "neighbours": {"In": "6 Br (2 at 3.23 and 4 at 3.25 Å) [InBr₆ octahedron, angles 75 to 105°]", "Pu": "6 Br (4 at 2.89 and 2 at 2.91 Å) [PuBr₆ octahedron, angles 86 to 94°]", "Sn": "5 Br at 2.70 to 3.22 Å [1 more Br at 3.53 Å]", "Br1 and Br3": "1 Pu at 2.89 Å, 1 Sn at 2.98 to 3.03 Å and 1 In at 3.23 to 3.25 Å", "Br2": "1 Sn at 2.86 Å and 1 Pu at 2.91 Å", "Br4": "2 Sn at 2.70 and 3.22 Å and 1 In at 3.25 Å"}, "lowest_mixture_of_other_formulas": [{"formula": "InBr3", "space_group": "C2/m", "share_of_atoms": 0.333, "formation_energy_eV_per_atom": -1.024, "structure_is_from": "the Materials Project"}, {"formula": "PuBr3", "space_group": "C2/m", "share_of_atoms": 0.333, "formation_energy_eV_per_atom": -1.983, "structure_is_from": "the Materials Project"}, {"formula": "SnBr2", "space_group": "Pnma", "share_of_atoms": 0.25, "formation_energy_eV_per_atom": -0.831, "structure_is_from": "the Materials Project"}, {"formula": "Sn", "share_of_atoms": 0.083}], "energy_above_that_mixture_meV_per_atom": 41}, "notes_on_the_results": {"notes": ["The crystal's relaxation moved far from the starting structure.", "The crystal's relaxation began in space group P2/m with 12 atoms in the primitive cell, and didn't keep that symmetry.", "Through its 6 Br, In shares edges with 2 Pu, and corners with 8 Sn. Through its 6 Br, Pu shares edges with 2 In, and corners with 6 Sn. Through its 5 Br, Sn shares an edge with 1 Sn, and corners with 4 In and 3 Pu.", "The formation energy is relative to tetragonal In, Pu's fitted energy, grey Sn and solid Br₂.", "The magnetic order is undecided, since the lowest states are too close to rank with confidence.", "The gap depends on the order: in r²SCAN+U and on the same k-points, another state, with opposed spins and no net moment, has a gap that is 0.06 eV wider.", "Occupations of the f shells' natural orbitals, out of 1 for each spin, with U = 1 eV on Pu: Pu, majority 1.00, 0.99 × 4, 0.08, 0.07 and minority 0.04 × 2, 0.03, 0.02, 0.01 × 2, 0.00. These 5f orbitals are found without spin–orbit coupling, which would mix them, so the real states are combinations of them.", "The electrons with a U may settle in several states, and this is the lowest that a search found in this cell. The orbitals with a U have less symmetry than the starting structure, and the atoms were free to follow. An order of f orbitals can distort a crystal far more here than it really does.", "The band gap is indirect, from the zone-boundary point k = (0, 0, 0.5) to the zone-boundary point k = (0.5, 0.5, 0.5). Both edges of the gap belong to the majority spin. The least direct gap within one spin lies at the zone-boundary point k = (0, 0, 0.5). Here k is in the reciprocal axes of the conventional cell."]}, "run_times": {"relaxation_and_ground_state": ["The learned potential PET-OMat, first guess at the structure, which DFT may not use (12 atoms): 18 s on 4 vCPUs (Intel Xeon).", "r²SCAN+U single point, 12 runs (12 atoms, spin-polarised): from 55 s (18 k-points, light settings) to 3.6 min (24 k-points) on 4 vCPUs (Intel Xeon), summing to 19 min.", "r²SCAN+U single point, 8 runs (24 atoms, spin-polarised): from 16 s (9 k-points, light settings) to 7.0 min (48 k-points) on 16 vCPUs, summing to 12 min.", "r²SCAN+U search for the lowest filling of the orbitals, 3 runs (12 atoms, 8 k-points, spin-polarised, light settings): 75 s to 2.9 min each on 4 vCPUs (Intel Xeon), summing to 6.6 min.", "r²SCAN+U relaxation, stopped by an error (12 atoms, 24 k-points, spin-polarised, 30 steps): 12 min on 16 vCPUs (Intel Xeon).", "r²SCAN+U relaxation, 5 runs (spin-polarised): from 54 s (12 atoms, 24 k-points, 2 steps) to 4.3 min (12 atoms, 90 k-points, 2 steps) on 16 vCPUs, summing to 15 min.", "r²SCAN+U relaxation (24 atoms, 48 k-points, spin-polarised, 2 steps): 6.0 min on 32 vCPUs (Intel Xeon).", "r²SCAN+U single point with band energies, 3 runs (12 atoms, spin-polarised): from 36 s (18 k-points, bands at 18 k-points) to 90 s (96 k-points, bands at 90 k-points) on 16 vCPUs (Intel Xeon), summing to 3.3 min.", "r²SCAN+U+SOC single point with band energies, 2 runs (12 atoms, 18 k-points): 3.7 min (bands at 18 k-points) and 35 min (with a search for the band edges over many further k-points) on 16 vCPUs (Intel Xeon).", "Together these used 26 vCPU-hours."]}}